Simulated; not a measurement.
{"material": "amorphous WO₃", "defect": "Cr in place of W", "method": "These results are calculated by density functional theory, in the hybrid HSE06 unless a key names another functional. The film is modelled by 6 periodic cells, with no surface, which were chosen from 7 for a low energy and a wide gap. First the learned potential PET-MAD-S 1.6 quenched them from the melt at about 70 K/ps, with springs to keep hot anions from pairing. r²SCAN then aged each by keeping whichever of over 100 local disturbances lowered it, and r²SCAN+rVV10 relaxed it to zero stress. Plain r²SCAN then relaxed its atoms once more. Each site is a random W atom of a cell. The film only relaxes about the defect, and isn't melted or annealed with it, so an impurity that was there during growth may be bonded otherwise. Our plane-wave PAW DFT code relaxed each charge at fixed volume and spin, first in r²SCAN (500 eV) from distorted starts and from the neighbouring charges' structures, and then in HSE06 (450 eV) from the best of those, and at some sites also from the bond that two holes make in the cell with nothing added, at Γ. Spin–orbit coupling and zero-point motion are left out. Charged cells have Kumagai and Oba's correction, and vertical levels that of Gake et al., both in our own code, with the film's dielectric constants from perturbation theory in r²SCAN, at Γ in one to three of its cells. A carrier that is trapped away from the defect gets a point charge of its own, even in a neutral cell. Where such a neutral has one pair and no spin, the defect's point charge is shifted by the dipole of the ions' moves. With a distant carrier the correction is rough, and can be off by more than the error stated below.", "known_error": "In our tests, mostly on vacancies, H and main-group guests in oxides and nitrides, a site's thermodynamic level in HSE06 moved by 0.05 eV in VASP at the same structures (root mean square), by 0.2 in a cell four times as large, and by 0.2 with 60% more starts, which moved a mean of six sites by 0.1. Most hardly moved, and a few by 1 eV or more. Those starts moved HSE06's vertical levels by 0.4 eV, and formation energies in both HSE06 and r²SCAN by 0.2, apart from two sites in Si₃N₄. Where we compared them, HSE06's gaps of such cells lay from about 1.5 eV under measured ones (SiO₂ and AlN) to about 1 over (Nb₂O₅), so whether a level near an edge is in a real film's gap isn't settled.", "check_against_measurements": "In HSE06, eleven vertical levels in amorphous oxides were 0.9 eV from measured absorption, photoemission and detrapping energies (root mean square), which misses our bar of 0.6, though an absorption also has the attraction that these leave out. The error in a change was 1.2 eV, against 2.1 for predicting none. HSE06's thermodynamic levels in two silicate glasses failed against redox potentials in melts: under 80% of pairs were in order, and changes were worse than predicting none. A melt compensates each charge and these cells don't, and the errors follow the defect's charge, by about 1 eV for each unit.", "definitions": "A level is the Fermi level at which two relaxed charges are equal in energy, whatever barrier lies between them. A vertical level keeps the atoms of its first charge, and has no attraction between electron and hole. Each method's edges are its own highest filled and lowest empty levels of the same cell with nothing added. They can be tail states, and they and the film's own traps can lie on the miscoordinated atoms that a fast quench leaves. U is the level at which a charge gains an electron less that at which it loses one. It is given only at sites where every carrier is on or beside the defect, and the spin on the Cr changes in both steps with no bond between anions made or broken, so its mean needn't be the difference of the mean levels. A carrier counts as spread if under about half of it lies in a sphere of 15 atoms' volume. So small a cell can't hold a shallow, hydrogen-like state. A state with no unpaired electron is spin-restricted. Some vertical levels' final states were also tried with two unpaired electrons, of parallel or opposed spins, and the lowest that is on or beside the defect counts. Each method has its own state of each charge, which is the lowest that it found before any correction, except that one with a spread carrier has to be 0.7 eV lower to count, and one with a carrier trapped elsewhere 0.5 eV. Charges that weren't tried can be lower, as the film itself can trap further carriers. A bond is any contact within 0.45 Å of the covalent radii's sum that no third atom bridges at over 80°. But two cations, or two anions, that have two N or O neighbours in common count as bonded only if they share a filled orbital near the gap. Formation energies have the Fermi level at the method's own valence edge, and exchange atoms with bcc Cr and bcc W. They leave out what the glass itself gained, where undoing the defect shows a gain. If the Cr held all the change, its formal valence would be the charge plus 6.", "charges_tried": ["+1", "0", "−1", "−2", "−3", "−4"], "sites": 6, "levels": [{"charges": "+1/0", "above_valence_edge_in_hse06_ev": null, "below_conduction_edge_in_hse06_ev": null, "above_valence_edge_by_site_in_hse06_ev": [null, null, 1.18, 1.73, null, 2.16], "above_valence_edge_where_all_carriers_are_on_or_beside_the_defect_in_hse06_ev": null, "above_valence_edge_in_r2scan_ev": null, "notes_on_hse06": ["At 1 of the 6 sites there is no value, as our model of point charges can't reliably place the carriers of charge +1.", "At 1 of the 6 sites there is no value, as at charge +1 two holes may do better in the bond that they make in the cell with nothing added, which the search didn't settle.", "At 1 of the 6 sites a carrier lies mainly on the film's atoms beyond the defect's first neighbours at charge +1, in a trap that the film has anyway or that the defect made.", "At 1 of the 6 sites there is no value, as at charge 0 two holes may do better in the bond that they make in the cell with nothing added, which the search didn't settle."]}, {"charges": "0/−1", "above_valence_edge_in_hse06_ev": null, "below_conduction_edge_in_hse06_ev": null, "above_valence_edge_by_site_in_hse06_ev": [1.99, 1.85, 1.72, 1.72, null, 1.5], "above_valence_edge_in_r2scan_ev": null, "notes_on_hse06": ["At 1 of the 6 sites there is no value, as at charge 0 and −1 two holes may do better in the bond that they make in the cell with nothing added, which the search didn't settle."]}, {"charges": "−1/−2", "above_valence_edge_in_hse06_ev": null, "below_conduction_edge_in_hse06_ev": null, "above_valence_edge_by_site_in_hse06_ev": [3.92, 2.69, 2.08, 2.25, null, 2.34], "above_valence_edge_in_r2scan_ev": null, "notes_on_hse06": ["At 1 of the 6 sites it lies above the conduction edge, so charge −2 is at best metastable.", "At 1 of the 6 sites there is no value, as at charge −1 two holes may do better in the bond that they make in the cell with nothing added, which the search didn't settle."]}, {"charges": "−2/−3", "above_valence_edge_in_hse06_ev": {"mean": 2.55, "standard_deviation": 0.88, "sites": 6}, "below_conduction_edge_in_hse06_ev": {"mean": 1.22, "standard_deviation": 0.78, "sites": 6}, "above_valence_edge_by_site_in_hse06_ev": [3.48, 3.52, 2.3, 2.83, 1.63, 1.52], "above_valence_edge_where_all_carriers_are_on_or_beside_the_defect_in_hse06_ev": {"mean": 2.36, "standard_deviation": 0.84, "sites": 5}, "above_valence_edge_in_r2scan_ev": {"mean": 2.12, "standard_deviation": 0.81, "sites": 6}, "notes_on_hse06": ["At 1 of the 6 sites a carrier lies mainly on the film's atoms beyond the defect's first neighbours at charge −3, in a trap that the film has anyway or that the defect made."]}, {"charges": "−3/−4", "above_valence_edge_in_hse06_ev": {"mean": 3.52, "standard_deviation": 0.26, "sites": 6}, "below_conduction_edge_in_hse06_ev": {"mean": 0.25, "standard_deviation": 0.28, "sites": 6}, "above_valence_edge_by_site_in_hse06_ev": [3.97, 3.56, 3.54, 3.26, 3.52, 3.26], "above_valence_edge_in_r2scan_ev": {"mean": 2.7, "standard_deviation": 0.29, "sites": 6}, "notes_on_hse06": ["At 5 of the 6 sites a carrier lies mainly on the film's atoms beyond the defect's first neighbours at charge −4, in a trap that the film has anyway or that the defect made.", "At 1 of the 6 sites it lies above the conduction edge, so charge −4 is at best metastable.", "At 1 of the 6 sites a carrier lies mainly on the film's atoms beyond the defect's first neighbours at charge −3 and −4, in a trap that the film has anyway or that the defect made."]}, {"charges": "+1/−1", "above_valence_edge_in_hse06_ev": null, "below_conduction_edge_in_hse06_ev": null, "above_valence_edge_by_site_in_hse06_ev": [null, null, 1.45, 1.72, null, 1.83], "above_valence_edge_where_all_carriers_are_on_or_beside_the_defect_in_hse06_ev": null, "above_valence_edge_in_r2scan_ev": null, "notes_on_hse06": ["At 1 of the 6 sites there is no value, as our model of point charges can't reliably place the carriers of charge +1.", "At 1 of the 6 sites there is no value, as at charge +1 two holes may do better in the bond that they make in the cell with nothing added, which the search didn't settle.", "At 1 of the 6 sites a carrier lies mainly on the film's atoms beyond the defect's first neighbours at charge +1, in a trap that the film has anyway or that the defect made.", "At 1 of the 6 sites there is no value, as at charge −1 two holes may do better in the bond that they make in the cell with nothing added, which the search didn't settle."]}, {"charges": "−1/−3", "above_valence_edge_in_hse06_ev": null, "below_conduction_edge_in_hse06_ev": null, "above_valence_edge_by_site_in_hse06_ev": [3.7, 3.1, 2.19, 2.54, null, 1.93], "above_valence_edge_where_all_carriers_are_on_or_beside_the_defect_in_hse06_ev": null, "above_valence_edge_in_r2scan_ev": null, "notes_on_hse06": ["At 1 of the 6 sites a carrier lies mainly on the film's atoms beyond the defect's first neighbours at charge −3, in a trap that the film has anyway or that the defect made.", "At 1 of the 6 sites there is no value, as at charge −1 two holes may do better in the bond that they make in the cell with nothing added, which the search didn't settle."]}, {"charges": "+1/−3", "above_valence_edge_in_hse06_ev": null, "below_conduction_edge_in_hse06_ev": null, "above_valence_edge_by_site_in_hse06_ev": [null, null, 1.82, 2.13, 1.77, 1.88], "above_valence_edge_where_all_carriers_are_on_or_beside_the_defect_in_hse06_ev": null, "above_valence_edge_in_r2scan_ev": null, "notes_on_hse06": ["At 2 of the 6 sites a carrier lies mainly on the film's atoms beyond the defect's first neighbours at charge +1, in a trap that the film has anyway or that the defect made.", "At 1 of the 6 sites there is no value, as our model of point charges can't reliably place the carriers of charge +1.", "At 1 of the 6 sites there is no value, as at charge +1 two holes may do better in the bond that they make in the cell with nothing added, which the search didn't settle."]}], "vertical_levels": [{"from_charge": "+1", "to_charge": "0", "above_valence_edge_in_hse06_ev": null, "below_conduction_edge_in_hse06_ev": null, "above_valence_edge_by_site_in_hse06_ev": [null, null, null, 3.72, null, null], "notes_on_hse06": ["At 5 of the 6 sites there is no value, as a carrier lay away from the defect, the orbital nearest the gap wasn't the defect's, the changed state wasn't found on it, a calculation failed, or a relaxed state is in doubt. Any mean leaves such sites out."]}, {"from_charge": "0", "to_charge": "−1", "above_valence_edge_in_hse06_ev": null, "below_conduction_edge_in_hse06_ev": null, "above_valence_edge_by_site_in_hse06_ev": [3.21, 3.63, 3.53, 3.84, null, 3.13], "notes_on_hse06": ["At 1 of the 6 sites there is no value, as a carrier lay away from the defect, the orbital nearest the gap wasn't the defect's, the changed state wasn't found on it, a calculation failed, or a relaxed state is in doubt. Any mean leaves such sites out."]}, {"from_charge": "−1", "to_charge": "0", "above_valence_edge_in_hse06_ev": null, "below_conduction_edge_in_hse06_ev": null, "above_valence_edge_by_site_in_hse06_ev": [0.86, 0.44, null, 0.1, null, null], "notes_on_hse06": ["At 3 of the 6 sites there is no value, as a carrier lay away from the defect, the orbital nearest the gap wasn't the defect's, the changed state wasn't found on it, a calculation failed, or a relaxed state is in doubt. Any mean leaves such sites out."]}, {"from_charge": "−1", "to_charge": "−2", "above_valence_edge_in_hse06_ev": null, "below_conduction_edge_in_hse06_ev": null, "above_valence_edge_by_site_in_hse06_ev": [null, null, 3.9, 3.59, null, null], "notes_on_hse06": ["At 4 of the 6 sites there is no value, as a carrier lay away from the defect, the orbital nearest the gap wasn't the defect's, the changed state wasn't found on it, a calculation failed, or a relaxed state is in doubt. Any mean leaves such sites out.", "At 1 of the 6 sites it lies within the conduction band."]}, {"from_charge": "−2", "to_charge": "−1", "above_valence_edge_in_hse06_ev": {"mean": 1.37, "standard_deviation": 0.88, "sites": 5}, "below_conduction_edge_in_hse06_ev": {"mean": 2.39, "standard_deviation": 0.79, "sites": 5}, "above_valence_edge_by_site_in_hse06_ev": [2.85, 1.43, 0.76, 1.13, 0.69, null], "notes_on_hse06": ["At 1 of the 6 sites there is no value, as a carrier lay away from the defect, the orbital nearest the gap wasn't the defect's, the changed state wasn't found on it, a calculation failed, or a relaxed state is in doubt. Any mean leaves such sites out."]}, {"from_charge": "−2", "to_charge": "−3", "above_valence_edge_in_hse06_ev": {"mean": 3.77, "standard_deviation": 0.67, "sites": 3}, "below_conduction_edge_in_hse06_ev": {"mean": -0.03, "standard_deviation": 0.67, "sites": 3}, "above_valence_edge_by_site_in_hse06_ev": [null, null, 3.94, 4.34, null, 3.03], "notes_on_hse06": ["At 3 of the 6 sites there is no value, as a carrier lay away from the defect, the orbital nearest the gap wasn't the defect's, the changed state wasn't found on it, or a calculation failed. Any mean leaves such sites out.", "At 2 of the 6 sites it lies within the conduction band."]}, {"from_charge": "−3", "to_charge": "−2", "above_valence_edge_in_hse06_ev": {"mean": 1.18, "standard_deviation": 0.56, "sites": 5}, "below_conduction_edge_in_hse06_ev": {"mean": 2.57, "standard_deviation": 0.47, "sites": 5}, "above_valence_edge_by_site_in_hse06_ev": [null, 1.86, 1.18, 1.6, 0.65, 0.59], "notes_on_hse06": ["At 1 of the 6 sites there is no value, as a carrier lay away from the defect, the orbital nearest the gap wasn't the defect's, the changed state wasn't found on it, or a calculation failed. Any mean leaves such sites out."]}], "u_by_charge_in_hse06_ev": {"−1": null, "−2": null}, "states_in_hse06": [{"charge": "+1", "sites_by_where_its_carriers_lie": null, "sites_where_it_is_the_lowest_of_the_charges_tried_somewhere_in_the_gap": 3, "sites_where_the_lowest_charge_is_unknown_as_one_has_no_energy": 3, "sites_by_unpaired_electrons": null, "sites_by_element_with_most_spin": null, "sites_with_a_new_bond_between_anions": null, "spin_on_the_added_Cr_where_the_state_has_unpaired_electrons": null, "bonds_of_the_added_Cr": null, "formation_energy_in_r2scan_ev": null}, {"charge": "0", "sites_where_it_is_the_lowest_of_the_charges_tried_somewhere_in_the_gap": 1, "sites_where_the_lowest_charge_is_unknown_as_one_has_no_energy": 3, "sites_by_unpaired_electrons": null, "bonds_of_the_added_Cr": null, "formation_energy_in_r2scan_ev": null}, {"charge": "−1", "sites_by_where_its_carriers_lie": null, "sites_where_it_is_the_lowest_of_the_charges_tried_somewhere_in_the_gap": 3, "sites_where_the_lowest_charge_is_unknown_as_one_has_no_energy": 3, "sites_by_unpaired_electrons": null, "sites_by_element_with_most_spin": null, "spin_on_the_added_Cr_where_the_state_has_unpaired_electrons": null, "bonds_of_the_added_Cr": null, "formation_energy_in_r2scan_ev": null}, {"charge": "−2", "sites_by_where_its_carriers_lie": {"on or beside the defect": 6}, "sites_where_it_is_the_lowest_of_the_charges_tried_somewhere_in_the_gap": 2, "sites_where_the_lowest_charge_is_unknown_as_one_has_no_energy": 3, "sites_by_unpaired_electrons": {"2": 6}, "sites_by_element_with_most_spin": {"Cr": 6}, "spin_on_the_added_Cr_where_the_state_has_unpaired_electrons": {"mean": 1.92, "standard_deviation": 0.06, "sites": 6}, "bonds_of_the_added_Cr": {"O": {"mean_number": 5.5, "mean_length_angstrom": 1.89}}, "formation_energy_in_r2scan_ev": null}, {"charge": "−3", "sites_by_where_its_carriers_lie": {"on or beside the defect": 5, "some trapped elsewhere in the film": 1}, "sites_where_it_is_the_lowest_of_the_charges_tried_somewhere_in_the_gap": 3, "sites_where_the_lowest_charge_is_unknown_as_one_has_no_energy": 3, "sites_by_unpaired_electrons": {"3": 5, "1": 1}, "sites_by_element_with_most_spin": {"Cr": 6}, "the_guests_spin_and_bonds_are_of": "the 5 of these sites with no carrier elsewhere", "spin_on_the_added_Cr_where_the_state_has_unpaired_electrons": {"mean": 2.75, "standard_deviation": 0.02, "sites": 5}, "bonds_of_the_added_Cr": {"O": {"mean_number": 5.8, "mean_length_angstrom": 1.97}}, "formation_energy_in_r2scan_ev": null}, {"charge": "−4", "sites_by_where_its_carriers_lie": {"some trapped elsewhere in the film": 6}, "sites_where_it_is_the_lowest_of_the_charges_tried_somewhere_in_the_gap": 3, "sites_where_the_lowest_charge_is_unknown_as_one_has_no_energy": 3, "sites_by_unpaired_electrons": {"2": 6}, "sites_by_element_with_most_spin": {"Cr": 6}, "spin_on_the_added_Cr_where_the_state_has_unpaired_electrons": {"mean": 2.6, "standard_deviation": 0.35, "sites": 6}, "bonds_of_the_added_Cr": {"O": {"mean_number": 5.7, "mean_length_angstrom": 1.95}}, "formation_energy_in_r2scan_ev": null}], "film": {"cells": 6, "atoms_in_a_cell": {"O": 81, "W": 27}, "atoms_of_all_its_cells_by_number_of_bonds_in_r2scan": {"O": {"1": 110, "2": 355, "3": 20, "4": 1}, "W": {"4": 9, "5": 70, "6": 83}}, "density_in_r2scan_rvv10_g_per_cm3": 5.28, "static_dielectric_constant_in_r2scan": 15.91, "electronic_dielectric_constant_in_r2scan": 3.56, "gap_in_hse06_ev": 3.77, "gap_in_r2scan_ev": 2.71, "cells_found_to_trap_one_hole_stably_with_nothing_added_in_hse06": "6 of 6", "level_of_that_hole_above_valence_edge_in_hse06_ev": {"mean": 0.99, "standard_deviation": 0.1, "sites": 6}, "cells_found_to_trap_one_electron_stably_with_nothing_added_in_hse06": "6 of 6", "level_of_that_electron_above_valence_edge_in_hse06_ev": {"mean": 3.38, "standard_deviation": 0.18, "sites": 6}}, "run_times": ["a batch of r²SCAN relaxations in our DFT code, 211 runs (108 atoms): 14 to 1,045 s each on 16 vCPUs (AMD EPYC).", "a batch of HSE06 relaxations in our DFT code, 60 runs (108 atoms): 59 to 1,927 s each on 16 vCPUs (AMD EPYC, Intel Xeon).", "a batch of HSE06 single points in our DFT code, 6 runs (108 atoms): 337 to 970 s each on 16 vCPUs (AMD EPYC).", "a further HSE06 single point in our DFT code, 8 runs (108 atoms): 305 to 5,536 s each on 8 vCPUs (Intel Xeon).", "a further HSE06 relaxation in our DFT code, 3 runs (108 atoms): 584 to 1,304 s each on 16 vCPUs (Intel Xeon).", "a further r²SCAN relaxation in our DFT code, 2 runs (108 atoms): 284 to 413 s each on 16 vCPUs (Intel Xeon)."]}